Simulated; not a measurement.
{"formula": "Cr(BF4)2", "space_group": "C2/c", "property": "orbital make-up of the electronic states", "method": {"name": "r²SCAN+U (U = 1 eV on Cr), with Löwdin's projections of the states", "program": "our DFT code", "known_error": "In our tests on eleven compounds of Cr to Ni, VASP's U, which acts on other orbitals than our DFT code's, gave the d states 1 to 9 points more of the valence edge, in one made the lowest empty state another band's, and moved the d states' centre up by up to 0.4 eV and the anion's p down by up to 0.6 in the five where those were compared, while another choice of orbitals often changes a share by 10 to 60% of itself."}, "notes": ["Our DFT code projects the states on free atoms' orbitals, made orthogonal by Löwdin's method, and our own script averages over energy, so counts and shares are approximate.", "A shell's centre is the mean energy of the middle 80% of its filled states, over all its element's atoms, and its marks are the means around their 10% and 90% points. Its count includes its share of the bonds, so a formally empty shell has one too.", "What a shell has below the lowest energy that is counted, as in the 2s bands of N, O and F, is left out, so its count can be short.", "Energies are from the valence-band top, and states are counted down to −12 eV. A shell may have gaps between its marks, so its centre is a mean and needn't be a level. Weight in a distant band can pull a mark far out, and the centre too.", "The U lowers the filled states of the shell that it acts on and raises the empty ones, so these figures depend on its size.", "The shares of the highest filled and the lowest empty state are means over any states that are degenerate with them. Those within 0.3 eV can differ, since a flatter band nearby can outweigh that state.", "The rest of the states lies in shells that aren't named, such as most elements' outer s, or in no orbital, as between the atoms. Most metals' empty p shells aren't projected on, so their neighbours' counts and shares take in part of that weight.", "The remaining notes are on the crystal's structure and ground state.", "In our tests on five chlorides and bromides, the gap in r²SCAN with a U was up to 1.5 eV too narrow. We have tested no fluoride, whose gap may be several eV too narrow.", "r²SCAN+U can choose the wrong magnetic order, or give one to a crystal that really has none."], "caution": "The crystal's structure or ground state is in some doubt; see the notes after the results.", "values": {"filled_shells": {"Cr 3d": {"electrons_per_atom": 4.2, "centre_eV": -1.38, "lower_mark_eV": -5.9, "upper_mark_eV": -0.1}, "B 2p": {"electrons_per_atom": 0.8, "centre_eV": -8.18, "lower_mark_eV": -8.8, "upper_mark_eV": -6.6}, "F 2p": {"electrons_per_atom": 5.5, "centre_eV": -5.96, "lower_mark_eV": -8.9, "upper_mark_eV": -4.0}}, "shares_within_0.3_eV_of_the_valence_band_top_percent": {"Cr 3d": 85, "F 2p": 9, "the rest": 6}, "shares_within_0.3_eV_of_the_conduction_band_bottom_percent": {"Cr 3d": 83, "F 2p": 11, "the rest": 6}, "shares_of_the_highest_filled_state_percent": {"Cr 3d": 83, "F 2p": 12, "the rest": 6}, "shares_of_the_lowest_empty_state_percent": {"Cr 3d": 84, "F 2p": 8, "B 2p": 1, "the rest": 7}, "other_spins_edge_below_the_valence_band_top_eV": 3.71, "other_spins_edge_above_the_conduction_band_bottom_eV": 2.31, "top_and_bottom_have_opposite_spins": false}, "structure": {"cell": {"a": 9.441, "b": 6.618, "c": 9.23, "beta": 112.28}, "sites": [["Cr", "4e", 0, 0.2423, 0.25], ["B", "8f", 0.1963, 0.0189, 0.5624], ["F", "8f", 0.1377, 0.1749, 0.617], ["F", "8f", 0.1431, 0.0323, 0.3941], ["F", "8f", 0.1387, 0.4634, 0.3795], ["F", "8f", 0.1591, 0.1683, 0.1026]], "relaxed_in": "r²SCAN+U (U = 1 eV on Cr)", "starting_structure": "a calculated one from the Alexandria database"}, "ground_state": {"method": "r²SCAN+U", "program": "our DFT code", "energy_above_hull_meV_per_atom": 11, "magnetic_order": "ferromagnetic", "kind_of_order_is_decided_in_this_method": false}, "notes_on_the_results": {"notes": ["The remaining notes are on the crystal's structure and ground state.", "The crystal lies 11 meV per atom above another structure of this formula, one from our own calculations in space group C2/m.", "The magnetic order is undecided, since the lowest states are too close to rank with confidence.", "The gap depends on the order: in r²SCAN+U and on the same k-points, another state, with opposed spins and no net moment, has a gap that is 0.08 eV wider.", "The electrons with a U may settle in several states, and this is the lowest that a search found in this cell."]}, "run_times": {"this_property": ["Our DFT code, r²SCAN+U single point with density of states (22 atoms, 75 k-points, 847-point k-mesh for the density of states, spin-polarised): 65 s on 16 vCPUs (AMD EPYC)."]}}